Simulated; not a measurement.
{"formula": "Cs2Mo3O(PO4)(P2O7)2", "space_group": "P2_1/m", "property": "orbital make-up of the electronic states", "method": {"name": "r²SCAN+U (U = 2.7 eV on Mo), with Löwdin's projections of the states", "program": "our DFT code", "known_error": "In our tests on eleven compounds of Cr to Ni, VASP's U, which acts on other orbitals than our DFT code's, gave the d states 1 to 9 points more of the valence edge, in one made the lowest empty state another band's, and moved the d states' centre up by up to 0.4 eV and the anion's p down by up to 0.6 in the five where those were compared, while another choice of orbitals often changes a share by 10 to 60% of itself."}, "notes": ["Our DFT code projects the states on free atoms' orbitals, made orthogonal by Löwdin's method, and our own script averages over energy, so counts and shares are approximate.", "A shell's centre is the mean energy of the middle 80% of its filled states, over all its element's atoms, and its marks are the means around their 10% and 90% points. Its count includes its share of the bonds, so a formally empty shell has one too.", "What a shell has below the lowest energy that is counted, as in the 2s bands of N, O and F, is left out, so its count can be short.", "Energies are from the valence-band top, and states are counted down to −12 eV, or −17 for Cs 5p. A shell may have gaps between its marks, so its centre is a mean and needn't be a level. Weight in a distant band can pull a mark far out, and the centre too.", "The U lowers the filled states of the shell that it acts on and raises the empty ones, so these figures depend on its size.", "The shares of the highest filled and the lowest empty state are means over any states that are degenerate with them. Those within 0.3 eV can differ, since a flatter band nearby can outweigh that state.", "The rest of the states lies in shells that aren't named, such as most elements' outer s, or in no orbital, as between the atoms. Most metals' empty p shells aren't projected on, so their neighbours' counts and shares take in part of that weight.", "The empty d shell of Cs isn't projected on, so the other atoms' shares take in part of that weight.", "These states are calculated without spin–orbit coupling, which would split Cs 5p.", "The remaining notes are on the crystal's structure and ground state.", "The gap in r²SCAN+U may be too narrow, but a U on Mo or W can also open a gap in a crystal that is really a metal.", "r²SCAN+U can choose the wrong magnetic order, or give one to a crystal that really has none."], "caution": "The crystal's structure or ground state is in some doubt; see the notes after the results.", "values": {"filled_shells": {"Cs 5p": {"electrons_per_atom": 6.0, "centre_eV": -7.72, "lower_mark_eV": -8.0, "upper_mark_eV": -6.6}, "Mo 4d": {"electrons_per_atom": 3.8, "centre_eV": -3.75, "lower_mark_eV": -8.0, "upper_mark_eV": -0.3}, "P 3p": {"electrons_per_atom": 1.1, "centre_eV": -6.9, "lower_mark_eV": -9.7, "upper_mark_eV": -3.8}, "O 2p": {"electrons_per_atom": 5.0, "centre_eV": -4.67, "lower_mark_eV": -8.2, "upper_mark_eV": -2.3}}, "shares_within_0.3_eV_of_the_valence_band_top_percent": {"Mo 4d": 57, "O 2p": 39, "P 3p": 2, "the rest": 3}, "shares_within_0.3_eV_of_the_conduction_band_bottom_percent": {"Mo 4d": 55, "O 2p": 39, "P 3p": 1, "the rest": 5}, "shares_of_the_highest_filled_state_percent": {"Mo 4d": 54, "O 2p": 42, "P 3p": 1, "the rest": 3}, "shares_of_the_lowest_empty_state_percent": {"Mo 4d": 56, "O 2p": 37, "P 3p": 2, "the rest": 5}}, "structure": {"cell": {"a": 6.503, "b": 14.585, "c": 9.788, "beta": 105.45}, "sites": [["Cs", "2a", 0, 0, 0], ["Cs", "2e", 0.0474, 0.25, 0.3643], ["Mo", "2e", 0.3745, 0.25, 0.0335], ["Mo", "4f", 0.2818, 0.6266, 0.3569], ["P", "2e", 0.8331, 0.25, 0.9466], ["P", "4f", 0.2661, 0.1017, 0.7349], ["P", "4f", 0.4917, 0.5663, 0.7101], ["O", "2e", 0.06, 0.25, 0.0429], ["O", "2e", 0.6964, 0.25, 0.051], ["O", "2e", 0.7362, 0.25, 0.605], ["O", "4f", 0.0328, 0.0957, 0.6519], ["O", "4f", 0.2096, 0.6629, 0.1465], ["O", "4f", 0.2991, 0.1492, 0.8745], ["O", "4f", 0.3176, 0.0073, 0.3005], ["O", "4f", 0.3454, 0.5023, 0.7805], ["O", "4f", 0.3485, 0.5928, 0.567], ["O", "4f", 0.3955, 0.1363, 0.6359], ["O", "4f", 0.4341, 0.1459, 0.1934]], "relaxed_in": "r²SCAN+U (U = 2.7 eV on Mo)", "starting_structure": "a calculated one from the Materials Project"}, "ground_state": {"method": "r²SCAN+U", "program": "our DFT code", "energy_above_hull_meV_per_atom": 6, "magnetic_order": "antiferromagnetic"}, "notes_on_the_results": {"notes": ["The highest energy at which Cs 5p holds most of the states is −7.57 eV, with no empty range between that and the next filled states.", "The remaining notes are on the crystal's structure and ground state.", "The electrons with a U may settle in several states, and this is the lowest that a search found in this cell."]}, "run_times": {"this_property": ["Our DFT code, r²SCAN+U single point with density of states (116 atoms, 3×3×3 k-mesh, 120-point k-mesh for the density of states, spin-polarised): 22 min on 32 vCPUs (AMD EPYC)."]}}